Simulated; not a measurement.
{"formula": "Ca5LaPd6", "space_group": "Cmmm", "property": "optical response and colour of a metal", "method": {"name": "r²SCAN", "program": "dft", "known_error": "In our tests on 21 metals, its reflectance near 633 nm missed the measured one by 4 percentage points in the median, but by 19 to 28 in copper, TiN and AuAl₂, and in an earlier test by 38 in VN."}, "notes": ["The spectrum is that of independent particles, without local fields or spin–orbit coupling. The free electrons' damping isn't calculated, but taken as 0.1 eV. The transitions between bands are smeared by 0.1 eV, and their lifetimes, which would smooth peaks and dips, are left out.", "A reflectance is a flat surface's at normal incidence, and the colour is that of its mirror reflection in daylight. They and ε are means over polarisations. The film is free-standing and has that mean ε, and the sunlight is AM1.5G. The sphere is far smaller than the wavelength, and a value for a range is a mean over photon energy.", "r²SCAN misplaces the f levels of La, so the transitions from or to them are unreliable.", "The lowest plasmon is taken as the first energy at which ε₁ rises through zero with an ε₂ under 2, or under 5 if that zero is sharp. The strongest peak of energy loss can lie far higher. Over 8 eV ε₁ often grazes zero, so the plasmon can be many eV wide, and another zero could have counted. Its energy hasn't been tested against measurement."], "structure": {"cell": {"a": 5.005, "b": 14.957, "c": 7.103}, "sites": [["Ca", "2a", 0, 0, 0], ["Ca", "4i", 0, 0.3331, 0], ["Ca", "4j", 0, 0.3285, 0.5], ["La", "2d", 0, 0, 0.5], ["Pd", "4l", 0, 0.5, 0.2559], ["Pd", "8n", 0, 0.1636, 0.2486]], "relaxed_in": "r²SCAN", "starting_structure": "a calculated one from the Alexandria database"}, "values": {"unscreened_plasma_energy_of_free_electrons_eV": 3.78, "polarisation_of_plasmon_and_onset": "none, as they are those of the mean ε", "lowest_plasmon_eV": 9.79, "interband_onset_eV": null, "reflectance_percent": {"450 nm": 43, "550 nm": 61, "633 nm": 67, "650 nm": 68}, "permittivity_at_633_nm": {"ε1": -10, "ε2": 11}, "interband_ε2": {"0.5 eV": 47, "0.75 eV": 46, "1 eV": 41, "1.25 eV": 30, "1.5 eV": 23, "2 eV": 10, "3 eV": 6.7, "5 eV": 4.8}, "plasmonic_quality_−ε1/ε2_at_633_nm": 0.91, "colour_CIELAB": {"L*": 82, "a*": 1, "b*": 17, "C*": 17}, "sunlight_absorbed_by_an_opaque_piece_percent": 36, "daylight_through_a_10_nm_film_percent": 43, "width_of_hyperbolic_range_eV": 0.0, "absorption_of_a_small_sphere_in_water_um2_per_um3": {"400 to 700 nm": 32, "700 to 1350 nm": 4.8}, "mean_interband_ε2_from_800_to_2500_nm": 37}, "ground_state": {"method": "r²SCAN", "program": "dft", "energy_above_hull_meV_per_atom": 12, "magnetic_order": "none"}, "notes_on_the_results": {"notes": ["The mean ε₁ first rises through zero at 4.27 eV, but with an ε₂ of 4.1 that is too damped to count as a plasmon. With such a loss a zero counts only if its width is under a fifth of its energy, and this one's width is 2.89 eV. The lowest zero that is sharp, or has little loss, is the plasmon at 9.79 eV.", "Up to 8 eV, the mean ε₂ of the transitions between bands has a local peak of 6.2 at 5.8 eV. It is already over 1 at 0.3 eV, the lowest energy that is looked at, so no onset is given. A clear window, in which it stays under 1 just above the plasmon, is looked for only where the plasmon lies under 5 eV.", "Between 0.5 and 5 eV, a small sphere of it in water absorbs with its most prominent peak at 4.04 eV, where its cross-section for each volume is 67 μm² per μm³ and ε is −0.79 + 4.4i for the polarisation that absorbs most. The sphere's plasmon needs ε₁ near −3.5 and a small ε₂.", "From 5.80 eV to 5.97 eV, ε₁ is negative for one polarisation and positive for another, and that is the widest of several such stretches. But to count as hyperbolic it has to be larger in size than ε₂ in both, and no such range is 0.05 eV wide. Within that stretch it comes nearest at 5.90 eV, where ε is −0.23 + 5.7i along a, 0.26 + 6.3i along b and −0.17 + 5.8i along c."]}, "run_times": {"this_property": ["r²SCAN single point with independent-particle optics (12 atoms, 216 k-points, 108-point k-mesh for the optics, 229 bands, k·p interpolation between the k-points): 2.7 min on 4 vCPUs (AMD EPYC)."]}}